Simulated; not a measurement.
{"formula": "Cs4SnO4", "space_group": "P2_1/c", "property": "electric field gradients and quadrupole couplings", "method": {"name": "r²SCAN+rVV10", "program": "dft", "known_error": "In our tests on 74 crystals, 83 quadrupole couplings of various elements lay typically 10% from the measured ones, and within 25% four times in five, though small ones can be far off."}, "notes": ["The gradients are for atoms at rest. Vzz is the tensor's principal value of largest size. A coupling is the size of eQVzz/h, for the isotope's tabulated quadrupole moment Q (Stone, IAEA, INDC(NDS)-0833, 2021). A site's number counts its element's sites in the structure's order.", "Spin–orbit coupling is left out, which can move the gradients at and beside Sn. In our tests it moved some heavy elements' by next to nothing, and Bi's in Bi₂Se₃ by over half.", "The remaining notes are on the crystal's structure and ground state.", "The gap in r²SCAN+rVV10 is typically 20 to 30% too narrow, by our tests."], "caution": "Some of these results are doubtful; see the notes after them.", "values": {"sites": {"Cs1": {"Vzz_1e21_V_per_m2": 15.3, "asymmetry": 0.25, "isotope": "133Cs", "quadrupole_coupling_size_MHz": 1.27, "highest_NQR_line_MHz": 0.27}, "Cs2": {"Vzz_1e21_V_per_m2": -9.07, "asymmetry": 0.95, "isotope": "133Cs", "quadrupole_coupling_size_MHz": 0.752, "highest_NQR_line_MHz": 0.146}, "Cs3": {"Vzz_1e21_V_per_m2": -9.58, "asymmetry": 0.25, "isotope": "133Cs", "quadrupole_coupling_size_MHz": 0.794, "highest_NQR_line_MHz": 0.169}, "Cs4": {"Vzz_1e21_V_per_m2": 12.4, "asymmetry": 0.51, "isotope": "133Cs", "quadrupole_coupling_size_MHz": 1.02, "highest_NQR_line_MHz": 0.214}, "Sn": {"Vzz_1e21_V_per_m2": 1.93, "asymmetry": 0.99}, "O1": {"Vzz_1e21_V_per_m2": 8.39, "asymmetry": 0.08, "Vzz_axis": "towards a neighbouring Sn", "isotope": "17O", "quadrupole_coupling_size_MHz": 5.19, "highest_NQR_line_MHz": 1.56}, "O2": {"Vzz_1e21_V_per_m2": 8.21, "asymmetry": 0.19, "Vzz_axis": "towards a neighbouring Sn", "isotope": "17O", "quadrupole_coupling_size_MHz": 5.08, "highest_NQR_line_MHz": 1.51}, "O3": {"Vzz_1e21_V_per_m2": 8.3, "asymmetry": 0.18, "Vzz_axis": "towards a neighbouring Sn", "isotope": "17O", "quadrupole_coupling_size_MHz": 5.14, "highest_NQR_line_MHz": 1.53}, "O4": {"Vzz_1e21_V_per_m2": 7.74, "asymmetry": 0.04, "Vzz_axis": "towards a neighbouring Sn", "isotope": "17O", "quadrupole_coupling_size_MHz": 4.79, "highest_NQR_line_MHz": 1.44}}}, "structure": {"cell": {"a": 11.756, "b": 7.211, "c": 11.526, "beta": 111.82}, "sites": [["Cs", "4e", 0.068, 0.078, 0.2108], ["Cs", "4e", 0.1549, 0.6171, 0.0744], ["Cs", "4e", 0.3753, 0.6722, 0.8933], ["Cs", "4e", 0.4184, 0.1767, 0.7869], ["Sn", "4e", 0.2387, 0.1208, 0.9885], ["O", "4e", 0.0812, 0.2251, 0.9802], ["O", "4e", 0.2068, 0.5171, 0.3315], ["O", "4e", 0.3166, 0.5368, 0.6379], ["O", "4e", 0.3508, 0.1692, 0.5005]], "relaxed_in": "r²SCAN+rVV10", "starting_structure": "a measured one from the Crystallography Open Database"}, "ground_state": {"method": "r²SCAN+rVV10", "program": "dft", "energy_above_hull_meV_per_atom": 0, "magnetic_order": "none"}, "notes_on_the_results": {"notes": ["By Löwdin's projections, O1's p orbital along the axis of Vzz holds 1.51 electrons, and the two across it 1.73 each on average; O2's p orbital along the axis of Vzz holds 1.52 electrons, and the two across it 1.73 each on average; O3's p orbital along the axis of Vzz holds 1.51 electrons, and the two across it 1.73 each on average. These counts move charge from anions to cations, so they compare only between sites with like neighbours, and to about 0.03 electron. In our tests such counts followed large changes of a gradient, but not always those of about 10%.", "Where the asymmetry is near 1, Vzz's sign and axis say little.", "The remaining notes are on the crystal's structure and ground state.", "An estimate puts this formula's other structure higher. It rests on a stored DFT result in the DFT code's r²SCAN, shifted by a fit to the scale of the DFT code's r²SCAN+rVV10. Only the shift depends on a structure that a learned potential relaxed."]}, "run_times": {"this_property": ["r²SCAN+rVV10 single point with electric field gradients (36 atoms, 48 k-points): 25 s on 16 vCPUs (AMD EPYC).", "r²SCAN+rVV10 single point (36 atoms, 48 k-points): 42 s on 16 vCPUs (AMD EPYC).", "Together these used 18 vCPU-minutes."]}}